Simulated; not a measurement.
{"formula": "Cu2ZnO4", "space_group": "Fd-3m", "property": "surface energy and band edges", "of": {"face": "(1 1 1)", "termination": "half a plane of Cu, with O at 1.04 Å beneath it as cut"}, "method": {"name": "r²SCAN on a slab", "program": "dft", "known_error": "Magnets with a gap are untested, and on ten faces of other crystals ionisation energies were on average 0.8 eV too low in r²SCAN and 0.4 eV off in HSE06, and up to 1.7 and 1.1 too low."}, "notes": ["The slab was started in the crystal's magnetic order, and no other was tried at the face.", "The band edges are the crystal's own, and leave out the face's states in the gap.", "The moments are sizes, for each element's outermost atoms, however deep those lie. Each is within a sphere whose radius is about 0.4 of its atom's shortest bond, so a change in that bond at the face changes the value by that alone.", "The cut leaves half of one plane on each side, and a face that ends in a whole plane can have very different values.", "The cut breaks 30.4 Cu–O (1.98 Å) bonds per nm², for the two new faces together.", "The slab's atoms weren't shaken in DFT, so any distortion that orders the orbitals at the face may have been missed. In our tests with a U on six faces whose ions have a choice of orbitals, shaking lowered two surface energies, by 12 and 23%.", "The slab is bare and stoichiometric. A learned potential (PET-OMat) chose its cut and starting positions, from which r²SCAN relaxed it, with its middle held. A reconstruction may have been missed.", "The remaining notes are on the crystal's structure and ground state.", "A non-collinear magnetic order, of which none was calculated, may be lower.", "r²SCAN can choose the wrong magnetic order, or give one to a crystal that really has none."], "caution": "Some of these results are doubtful; see the notes after them.", "values": {"surface_energy_J_per_m2": 1.87, "ionisation_energy_eV": 6.33, "electron_affinity_eV": 5.99, "gap_at_face_eV": 0.04, "filled_surface_states_above_valence_top_eV": 0.3, "tensile_surface_stress_averaged_over_directions_N_per_m": -0.4, "outer_atoms_move_out_from_slab_middle_A": {"Cu": {"least": -0.83, "greatest": -0.52}}, "moment_within_spheres_of_topmost_atoms_μB": {"Cu": {"least": 0, "greatest": 0.52}, "O": {"least": 0.02, "greatest": 0.32}}, "their_moment_within_spheres_in_the_crystal_μB": {"Cu": 1.03, "O": 0.45}}, "structure": {"origin_choice": 2, "cell": {"a": 8.268}, "sites": [["Cu", "16c", 0, 0, 0], ["Zn", "8b", 0.375, 0.375, 0.375], ["O", "32e", 0.239, 0.239, 0.239]], "relaxed_in": "r²SCAN", "starting_structure": "a calculated one from the Materials Project", "slab": {"atoms": 140, "thickness_A": 23.9, "surface_cell": {"a": 5.85, "b": 10.13, "gamma": 90.0}}}, "ground_state": {"method": "r²SCAN", "program": "dft", "energy_above_hull_meV_per_atom": 0, "magnetic_order": "ferromagnetic"}, "notes_on_the_results": {"notes": ["Relaxing forms new O–O bonds of 1.32 Å.", "It moves O atoms by up to 1.9 Å, so the values are of a face that has rearranged, and may no longer end as it was cut.", "A calculation of the band edges in HSE06 failed, since the slab's spins changed in one of its runs.", "Another cut of this face gives 1.75 J/m², as the mean of its two sides.", "Another cut of this face, which the learned potential puts about as low or lower, wasn't calculated to the end or failed a check.", "The remaining notes are on the crystal's structure and ground state.", "Without a U, the gap in r²SCAN of a compound with moments on an open d shell can be several times too narrow."]}, "run_times": {"this_property": ["The learned potential PET-OMat, first guess at the structure, which DFT may not use (14 atoms): 8 s on 4 vCPUs (AMD EPYC).", "The learned potential PET-OMat, screening and relaxations of candidate slabs, 4 runs: from 81 s (at most 96 atoms, 1 face) to 5.4 min (at most 96 atoms, 6 faces) on 16 vCPUs (AMD EPYC), summing to 13 min.", "r²SCAN single point, 34 runs (spin-polarised): from 19 s (42 atoms, 16 k-points, cell with vacuum) to 11 min (112 atoms, 15 k-points, cell with vacuum) on 16 vCPUs (AMD EPYC), summing to 2.0 h.", "r²SCAN single point, 3 runs (14 atoms, spin-polarised): from 26 s (200 k-points) to 42 s (210 k-points) on 4 vCPUs (AMD EPYC), summing to 1.7 min.", "r²SCAN single point, 7 runs (spin-polarised, cell with vacuum): from 9.6 min (112 atoms, 60 k-points) to 16 min (140 atoms, 60 k-points) on 32 vCPUs (AMD EPYC), summing to 86 min.", "r²SCAN relaxation in a fixed cell, 17 runs (spin-polarised, cell with vacuum): from 28 s (42 atoms, 16 k-points, 6 steps) to 12 min (140 atoms, 12 k-points, 8 steps) on 16 vCPUs (AMD EPYC), summing to 76 min.", "r²SCAN relaxation in a fixed cell, 3 runs (28 k-points, spin-polarised, cell with vacuum): from 8.2 min (112 atoms, 6 steps) to 12 min (140 atoms, 8 steps) on 32 vCPUs (AMD EPYC), summing to 29 min.", "HSE06 single point with band energies (14 atoms, 4×4×4 k-mesh, bands at 2 k-points, spin-polarised): 24 s on 16 vCPUs (AMD EPYC).", "r²SCAN single point with band energies, 2 runs (14 atoms, bands at 1 k-point, spin-polarised): 9 s (4×4×4 k-mesh) and 10 s (5×5×5 k-mesh) on 4 vCPUs (AMD EPYC).", "r²SCAN single point with band energies, 2 runs (140 atoms, spin-polarised, cell with vacuum): 9.3 min (49 k-points, bands at 16 k-points) and 11 min (15 k-points, bands at 18 k-points) on 16 vCPUs (AMD EPYC).", "HSE06 single point, 2 runs (42 atoms, 16 k-points, spin-polarised, cell with vacuum): 4.2 to 4.7 h each on 16 vCPUs (AMD EPYC).", "HSE06 single point, 3 runs (spin-polarised, cell with vacuum): from 2.2 h (84 atoms, 6 k-points) to 5.0 h (70 atoms, 8 k-points) on 32 vCPUs (AMD EPYC), summing to 12 h.", "HSE06 single point, with its SCF unconverged, 2 runs (8 k-points, spin-polarised, cell with vacuum): 13 min (70 atoms) and 21 min (84 atoms) on 32 vCPUs (AMD EPYC).", "HSE06 single point, unfinished, 2 runs (84 atoms, spin-polarised, cell with vacuum): 5.0 h (8 k-points) and 5.0 h (9 k-points) on 32 vCPUs (AMD EPYC).", "Together these used 983 vCPU-hours.", "These runs were for 8 cuts of its faces together."]}}